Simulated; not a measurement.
{"formula": "PdCu2Au2", "space_group": "Cmc2_1", "property": "optical response and colour of a metal", "method": {"name": "r²SCAN", "program": "dft", "known_error": "In our tests on 21 metals, its reflectance near 633 nm missed the measured one by 4 percentage points in the median, but by 19 to 28 in copper, TiN and AuAl₂, and in an earlier test by 38 in VN."}, "notes": ["The spectrum is that of independent particles, without local fields or spin–orbit coupling. The free electrons' damping isn't calculated, but taken as 0.1 eV. The transitions between bands are smeared by 0.1 eV, and their lifetimes, which would smooth peaks and dips, are left out.", "A reflectance is a flat surface's at normal incidence, and the colour is that of its mirror reflection in daylight. They and ε are means over polarisations. The film is free-standing and has that mean ε, and the sunlight is AM1.5G. The sphere is far smaller than the wavelength, and a value for a range is a mean over photon energy.", "r²SCAN puts the filled d bands of Cu and Au too high, so any transitions from them begin too low, in a true metal by some tenths of an eV.", "The lowest plasmon is taken as the first energy at which ε₁ rises through zero with an ε₂ under 2, or under 5 if that zero is sharp."], "structure": {"cell": {"a": 4.138, "b": 13.465, "c": 5.332}, "sites": [["Pd", "4a", 0, 0.1032, 0], ["Cu", "4a", 0, 0.1074, 0.4963], ["Cu", "4a", 0, 0.3135, 0.75], ["Au", "4a", 0, 0.2929, 0.2469], ["Au", "4a", 0, 0.5023, 0.7419]], "relaxed_in": "r²SCAN", "starting_structure": "a calculated one from the Alexandria database"}, "values": {"unscreened_plasma_energy_of_free_electrons_eV": 6.21, "least_unscreened_plasma_energy_over_polarisations_eV": 5.94, "polarisation_of_plasmon_and_onset": "along c", "lowest_plasmon_eV": null, "interband_onset_eV": null, "reflectance_percent": {"450 nm": 54, "550 nm": 60, "633 nm": 63, "650 nm": 63}, "permittivity_at_633_nm": {"ε1": -8.6, "ε2": 16}, "interband_ε2": {"0.5 eV": 57, "0.75 eV": 17, "1 eV": 14, "1.25 eV": 18, "1.5 eV": 19, "2 eV": 15, "3 eV": 9.6, "5 eV": 4.5}, "plasmonic_quality_−ε1/ε2_at_633_nm": 0.54, "colour_CIELAB": {"L*": 82, "a*": 0, "b*": 5, "C*": 5}, "sunlight_absorbed_by_an_opaque_piece_percent": 32, "daylight_through_a_10_nm_film_percent": 29, "width_of_hyperbolic_range_eV": 0.0, "absorption_of_a_small_sphere_in_water_um2_per_um3": {"400 to 700 nm": 21, "700 to 1350 nm": 5.2}, "mean_interband_ε2_from_800_to_2500_nm": 20}, "ground_state": {"method": "r²SCAN", "program": "dft", "energy_above_hull_meV_per_atom": 64, "magnetic_order": "none"}, "notes_on_the_results": {"notes": ["The free electrons' plasma energy is 6.21 eV (5.9 along a, 6.0 along b and 6.6 along c). The plasmon is given for light polarised along c, where the crystal conducts best. That polarisation's ε₁ first rises through zero at 5.91 eV, but with an ε₂ of 3.8 that is too damped to count as a plasmon. With such a loss a zero counts only if its width is under a fifth of its energy, and this one's width is 4.42 eV. That polarisation has no plasmon up to 24 eV.", "Up to 8 eV, the mean ε₂ of the transitions between bands has a local peak of 19 at 1.4 eV. For light polarised along c, the ε₂ of the transitions between bands is already over 1 at 0.3 eV, the lowest energy that is looked at, so no onset is given.", "The absorption of a small sphere of it in water has no strong, clear peak between 0.5 and 5 eV, but rises to 93 μm² per μm³ by 5 eV. The sphere's plasmon needs ε₁ near −3.5 and a small ε₂.", "From 5.50 eV to 6.01 eV, ε₁ is negative for one polarisation and positive for another, and that is the widest of several such stretches. But to count as hyperbolic it has to be larger in size than ε₂ in both, and no such range is 0.05 eV wide. Within that stretch it comes nearest at 5.72 eV, where ε is 0.28 + 3.8i along a, −0.32 + 4.3i along b and −0.28 + 3.9i along c."]}, "run_times": {"this_property": ["r²SCAN single point with independent-particle optics (10 atoms, 384 k-points, 152 bands, k·p interpolation between the k-points): 3.0 min on 4 vCPUs (Intel Xeon)."]}}